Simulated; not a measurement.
{"formula": "Co2Mn3Fe(PO4)6", "space_group": "P1", "property": "magnetic ground state among collinear orders", "method": {"name": "r²SCAN+U (U = 2.3 eV on Co, 1.7 eV on Mn and 2.5 eV on Fe)", "program": "dft", "known_error": "On oxides and halides with a U in our tests, it told rightly whether a magnet has a net moment or is an antiferromagnet in 158 of 184, missed measured ordered moments by 0.3 μB on average, and gave an order to 10 of 11 that really have none. Its competing phases and elements may have used any of our builds. Put on one zero, their energies agreed within 0.13 meV per atom in nine of ten, but about one magnetic run in fifty ended in another state."}, "notes": ["The moments are spins alone, and a site's is that within a sphere whose radius is about 0.4 of its atom's shortest bond.", "A label such as Co1 counts that element's sites, in the structure's order.", "In our tests on oxides, the gap in r²SCAN with a U missed measured ones by 0.5 eV on average, and was about as often too wide as too narrow.", "With a U, an order of the d orbitals can distort a crystal far more than it really does."], "caution": "Some of these results are doubtful; see the notes after them.", "values": {"magnetic_order": "ferrimagnetic", "kind_of_order_is_decided_in_this_method": false, "net_moment_μB_per_formula_unit": 5.0, "magnetisation_T": 0.14, "site_moments_μB": {"Co1": 2.64, "Co2": 2.66, "Mn1": 3.3, "Mn2": 2.56, "Mn3": -2.51, "Fe": -4.01, "O3": -0.07, "O11": -0.07, "O7": -0.06, "O23": 0.03, "O15": -0.03, "O17": 0.04, "O2": 0.03, "O22": 0.04, "O14": -0.04, "O10": -0.03, "O12": 0.03, "O6": 0.06}, "list_of_orders": [{"order": "the ground state's order (spins opposed in all of the Co1–Mn3 pairs at 2.90 Å, none of the Co1–Mn1 pairs at 2.90 Å, none of the Co2–Mn2 pairs at 2.91 Å and all of the Fe–Mn1 pairs at 4.39 Å)", "energy_meV_per_magnetic_atom": -5.3}, {"order": "spins opposed in all of the Co1–Mn3 pairs at 2.90 Å, none of the Co1–Mn1 pairs at 2.90 Å, all of the Co2–Mn2 pairs at 2.91 Å and all of the Fe–Mn1 pairs at 4.39 Å", "energy_meV_per_magnetic_atom": -4.6}, {"order": "spins opposed in none of the Co1–Mn3 pairs at 2.90 Å, all of the Co1–Mn1 pairs at 2.90 Å, none of the Co2–Mn2 pairs at 2.91 Å and all of the Fe–Mn1 pairs at 4.39 Å", "energy_meV_per_magnetic_atom": -4.6}, {"order": "parallel spins", "energy_meV_per_magnetic_atom": 0}, {"order": "Co and Mn opposed to Fe (spins opposed in none of the Co1–Mn3 pairs at 2.90 Å, none of the Co1–Mn1 pairs at 2.90 Å, none of the Co2–Mn2 pairs at 2.91 Å and all of the Fe–Mn1 pairs at 4.39 Å)", "energy_meV_per_magnetic_atom": 1.3}, {"order": "Co opposed to Mn and Fe (spins opposed in all of the Co1–Mn3 pairs at 2.90 Å, all of the Co1–Mn1 pairs at 2.90 Å, all of the Co2–Mn2 pairs at 2.91 Å and none of the Fe–Mn1 pairs at 4.39 Å)", "energy_meV_per_magnetic_atom": 1.3}, {"order": "Co and Fe opposed to Mn (spins opposed in all of the Co1–Mn3 pairs at 2.90 Å, all of the Co1–Mn1 pairs at 2.90 Å, all of the Co2–Mn2 pairs at 2.91 Å and all of the Fe–Mn1 pairs at 4.39 Å)", "energy_meV_per_magnetic_atom": 3.2}]}, "structure": {"cell": {"a": 8.294, "b": 8.377, "c": 8.427, "alpha": 119.57, "beta": 90.34, "gamma": 119.02}, "sites": [["Co", "1a", 0, 0, 0], ["Co", "1a", 0.4953, 0.9961, 0.4946], ["Mn", "1a", 0.1337, 0.7081, 0.8516], ["Mn", "1a", 0.6392, 0.7124, 0.3544], ["Mn", "1a", 0.8543, 0.2803, 0.1369], ["Fe", "1a", 0.3541, 0.2846, 0.6388], ["P", "1a", 0.0363, 0.7795, 0.5312], ["P", "1a", 0.2467, 0.4972, 0.0402], ["P", "1a", 0.4595, 0.2144, 0.2488], ["P", "1a", 0.5406, 0.7938, 0.7477], ["P", "1a", 0.7466, 0.4958, 0.9574], ["P", "1a", 0.9461, 0.1962, 0.4468], ["O", "1a", 0.0434, 0.8088, 0.7287], ["O", "1a", 0.0806, 0.318, 0.061], ["O", "1a", 0.1093, 0.1713, 0.4788], ["O", "1a", 0.1931, 0.6306, 0.0086], ["O", "1a", 0.2361, 0.9548, 0.5477], ["O", "1a", 0.2609, 0.053, 0.0924], ["O", "1a", 0.3028, 0.3683, 0.8803], ["O", "1a", 0.3775, 0.8186, 0.8031], ["O", "1a", 0.4092, 0.6722, 0.2404], ["O", "1a", 0.4506, 0.1733, 0.4087], ["O", "1a", 0.5104, 0.5791, 0.6942], ["O", "1a", 0.5108, 0.4475, 0.3291], ["O", "1a", 0.5612, 0.8282, 0.5805], ["O", "1a", 0.5868, 0.313, 0.7609], ["O", "1a", 0.6149, 0.1817, 0.1708], ["O", "1a", 0.6758, 0.6091, 0.1162], ["O", "1a", 0.7427, 0.9794, 0.911], ["O", "1a", 0.7439, 0.0059, 0.4201], ["O", "1a", 0.8206, 0.3809, 0.9986], ["O", "1a", 0.8801, 0.8158, 0.4941], ["O", "1a", 0.9104, 0.6848, 0.948], ["O", "1a", 0.9295, 0.1645, 0.2466], ["O", "1a", 0.969, 0.4044, 0.6036], ["O", "1a", 0.992, 0.5539, 0.3714]], "relaxed_in": "r²SCAN+U (U = 2.3 eV on Co, 1.7 eV on Mn and 2.5 eV on Fe)", "starting_structure": "a calculated one from the Alexandria database"}, "ground_state": {"method": "r²SCAN+U", "program": "dft", "energy_above_hull_meV_per_atom": 26}, "notes_on_the_results": {"notes": ["By their coarse meshes of k-points, the list's energies can be several meV off.", "The crystal's relaxation began in space group R3 with 36 atoms in the primitive cell, and didn't keep that symmetry.", "The magnetic order is undecided, since the lowest states are too close to rank with confidence. One of them has a net moment of 1.0 μB per formula unit, and the values are for another. Spins are opposed in all of the Co1–Mn3 pairs at 2.90 Å and in none of the Co1–Mn1 pairs at 2.90 Å.", "This is the lowest state found from 46 collinear starts. The list's distances and energies, per Co or Mn or Fe atom, are from rougher runs with fewer k-points, on the structure relaxed from parallel spins. With the two compared states relaxed and with the full k-points, this state lies 5.5 meV per Co or Mn or Fe atom below parallel spins. The list leaves out further states, from −4.0 up.", "The electrons with a U may settle in several states, and this is the lowest that a search found in this cell. The orbitals with a U have less symmetry than the starting structure, and the atoms were free to follow. A run that starts from free atoms' orbitals, with high parallel spins, ends instead in a metal. That lies 58 meV per atom above the lowest state that a search of the orbitals finds, with both on a starting guess that a learned potential had relaxed and DFT hadn't."]}}